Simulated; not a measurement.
{"formula": "K3Na2TlCl6", "space_group": "C2/m", "property": "Bader charges", "method": {"name": "r²SCAN+rVV10, with Bader's analysis of the density", "program": "our DFT code", "known_error": "In our tests on over 100 crystals, our DFT code's and VASP's mean charges of an element differed by 0.01 e in the median, and by about 0.3 e at most, in perchlorates, where our DFT code's match a calculation with all the electrons."}, "notes": ["Sites are numbered by element in the order of the structure's list, and are given only where an element's atoms differ by 0.05 e or more.", "A Bader charge is not an oxidation state: in a salt it's usually smaller, and in an alloy it also counts how the atoms share the space.", "Our own script averages the atoms' charges, and gives any maximum of the density on a bond between two like atoms of a non-metal or metalloid to those atoms.", "The values leave out spin–orbit coupling.", "The remaining notes are on the crystal's structure and ground state.", "Without spin–orbit coupling, the gap in r²SCAN+rVV10 of a halide of Tl or Pb is typically about 10% too narrow.", "With spin–orbit coupling a gap in r²SCAN+rVV10 is usually too narrow, so it needn't be nearer the real one than the gap without."], "values": {"mean_charges_e": {"K": 0.84, "Na": 0.89, "Tl": 0.7, "Cl": -0.84}, "charges_of_unlike_sites_e": {"Cl1": -0.84, "Cl2": -0.87, "Cl3": -0.8}, "mean_basin_volumes_Å3": {"K": 20.9, "Na": 9.9, "Tl": 30.6, "Cl": 36.7}}, "structure": {"cell": {"a": 18.53, "b": 4.27, "c": 8.62, "beta": 102.38}, "sites": [["K", "2a", 0, 0, 0], ["K", "4i", 0.3384, 0, 0.6649], ["Na", "4i", 0.328, 0, 0.1565], ["Tl", "2c", 0, 0, 0.5], ["Cl", "4i", 0.1716, 0, 0.6098], ["Cl", "4i", 0.1721, 0, 0.0729], ["Cl", "4i", 0.4873, 0, 0.2352]], "relaxed_in": "r²SCAN+rVV10", "starting_structure": "a calculated one from the Alexandria database"}, "ground_state": {"method": "r²SCAN+rVV10", "program": "our DFT code", "energy_above_hull_meV_per_atom": 34, "magnetic_order": "none"}, "run_times": {"this_property": ["Our DFT code, r²SCAN+rVV10 single point with Bader charges (12 atoms, 135 k-points): 17 s on 16 vCPUs (Intel Xeon)."]}}